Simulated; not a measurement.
{"formula": "Y3Pd3Ga8", "space_group": "Immm", "property": "relaxed structure and formation energy", "method": {"name": "r²SCAN", "program": "dft", "known_error": "On alloys and other crystals with few anions or none in our tests, it missed measured formation enthalpies by 0.05 eV per atom and volumes by 1.5% on average. Its competing phases and elements may have used any of our builds. Put on one zero, their energies agreed within 0.13 meV per atom in nine of ten, but about one magnetic run in fifty ended in another state."}, "notes": ["A learned potential took the relaxation's first steps, and DFT finished it. No distortion of lower symmetry was looked for, except any that an order of spins or orbitals brings, so the crystal may be unstable against one.", "The hull is built from a list of measured and predicted phases of these elements, in the same method. Most of those were relaxed by a learned potential and then loosely by DFT, which in a few left the potential's cell as it was.", "In our tests the cohesive energies of 22 transition metals missed by 0.4 eV per atom on average, and a compound carries its elements' errors in proportion.", "The states at the Fermi level are averaged over about 0.1 eV.", "A label such as Y1 counts that element's sites, in the structure's order.", "The formation energy is relative to hcp Y (ferromagnetic in r²SCAN, unlike the real metal; the moments lower that metal by about 40 meV per Y atom), fcc Pd (ferromagnetic in r²SCAN, unlike the real metal; the moments lower that metal by about 10 meV per Pd atom) and α-Ga.", "Our list of phases has no other structure of this formula, so none was compared."], "values": {"formation_energy_eV_per_atom": -0.776, "energy_above_hull_meV_per_atom": 0, "cohesive_energy_eV_per_atom": 4.16, "band_gap_eV": 0.0, "states_at_fermi_level_per_eV_per_atom": 0.37, "unenhanced_sommerfeld_coefficient_mJ_per_K2_per_mol_of_atoms": 0.87, "density_g_per_cm3": 7.53, "volume_Å3_per_atom": 18.03, "magnetic_order": "none", "dimensions_of_bonding": 3, "is_polar": false, "nearest_neighbours_Å": {"Ga–Ga": 2.53, "Pd–Ga": 2.55, "Y–Ga": 3.07, "Y–Pd": 3.07}, "neighbours": {"Y1": "12 Ga at 3.18 Å and 4 Pd at 3.51 Å", "Y2": "4 Pd at 3.07 Å and 12 Ga (8 at 3.07 to 3.08 and 4 at 3.59 to 3.65 Å)", "Pd1": "4 Ga at 2.67 Å, 4 Pd at 2.96 Å and 4 Y at 3.07 Å [distorted cuboctahedron]", "Pd2": "6 Ga (2 at 2.55 and 4 at 2.63 Å), 2 Pd at 2.96 Å and 4 Y (2 at 3.07 and 2 at 3.51 Å)", "Ga1": "3 Ga (2 at 2.61 and 1 at 2.67 Å), 3 Pd (2 at 2.63 and 1 at 2.67 Å) and 4 Y (2 at 3.08, 1 at 3.18 and 1 at 3.59 Å) [1 more Ga at 3.17 Å]", "Ga2": "4 Ga (1 at 2.53, 2 at 2.61 and 1 at 2.67 Å), 1 Pd at 2.55 Å and 4 Y (2 at 3.07 and 2 at 3.18 Å)"}, "shortest_distances_of_other_pairs_Å": {"Y–Y": 3.89}, "lowest_mixture_of_other_formulas": [{"formula": "Y6Pd5Ga17", "space_group": "C2/m", "share_of_atoms": 0.667, "formation_energy_eV_per_atom": -0.747, "structure_is_from": "the Materials Project"}, {"formula": "Y2Pd3Ga5", "space_group": "Ibam", "share_of_atoms": 0.238, "formation_energy_eV_per_atom": -0.82, "structure_is_from": "Alexandria"}, {"formula": "YPdGa2", "space_group": "Cmcm", "share_of_atoms": 0.095, "formation_energy_eV_per_atom": -0.857, "structure_is_from": "the Materials Project"}], "energy_above_that_mixture_meV_per_atom": -1}, "structure": {"cell": {"a": 4.195, "b": 9.809, "c": 12.266}, "sites": [["Y", "2a", 0, 0, 0], ["Y", "4i", 0, 0, 0.3171], ["Pd", "2d", 0.5, 0, 0.5], ["Pd", "4h", 0, 0.2133, 0.5], ["Ga", "8l", 0, 0.2808, 0.129], ["Ga", "8l", 0, 0.3712, 0.3344]], "relaxed_in": "r²SCAN", "before_relaxation": {"source": "a calculated one from the Alexandria database", "space_group": "Immm", "cell": {"a": 4.251, "b": 9.804, "c": 12.403}, "sites": [["Y", "2a", 0, 0, 0], ["Y", "4i", 0, 0, 0.3151], ["Pd", "2d", 0.5, 0, 0.5], ["Pd", "4h", 0, 0.2126, 0.5], ["Ga", "8l", 0, 0.282, 0.1292], ["Ga", "8l", 0, 0.3705, 0.335]]}}, "notes_on_the_results": {"notes": ["The relaxed crystal is itself among the listed phases, one from Alexandria.", "No lower state came from starting with parallel or opposed spins."]}, "run_times": {"relaxation_and_ground_state": ["The learned potential PET-MAD, first guess at the structure, which DFT may not use (14 atoms): 17 s on 4 vCPUs (AMD EPYC).", "r²SCAN single point, 9 runs (14 atoms): from 6 s (135 k-points, light settings) to 24 s (135 k-points, spin-polarised, light settings) on 4 vCPUs (AMD EPYC), summing to 2.0 min.", "r²SCAN single point, 5 runs: from 12 s (14 atoms, 375 k-points) to 30 s (28 atoms, 90 k-points, spin-polarised, light settings) on 16 vCPUs (AMD EPYC), summing to 1.9 min.", "r²SCAN relaxation (14 atoms, 160 k-points, 6 steps): 15 s on 16 vCPUs (AMD EPYC).", "r²SCAN single point with band energies (14 atoms, 192 k-points, bands at 166 k-points): 21 s on 16 vCPUs (AMD EPYC).", "Together these used 50 vCPU-minutes."]}}